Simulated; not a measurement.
{"formula": "HfTi2C", "space_group": "R-3m", "property": "Bader charges", "method": {"name": "r²SCAN, with Bader's analysis of the density", "program": "our DFT code", "known_error": "In our tests on over 100 crystals, our DFT code's and VASP's mean charges of an element differed by 0.01 e in the median, and by about 0.3 e at most, in perchlorates, where our DFT code's match a calculation with all the electrons."}, "notes": ["A Bader charge is not an oxidation state: in a salt it's usually smaller, and in an alloy it also counts how the atoms share the space.", "Our own script averages the atoms' charges, and gives any maximum of the density on a bond between two like atoms of a non-metal or metalloid to those atoms.", "Electrons between the atoms, as in an electride, count as an atom's unless the density has a maximum there.", "The values leave out spin–orbit coupling."], "structure": {"cell": {"a": 3.067, "c": 22.647}, "sites": [["Hf", "3a", 0, 0, 0], ["Ti", "6c", 0, 0, 0.2187], ["C", "3b", 0, 0, 0.5]], "relaxed_in": "r²SCAN", "starting_structure": "a calculated one from the Alexandria database"}, "values": {"mean_charges_e": {"Hf": -0.54, "Ti": 1.3, "C": -2.06}, "mean_basin_volumes_Å3": {"Hf": 25.8, "Ti": 11.2, "C": 13.3}}, "ground_state": {"method": "r²SCAN", "program": "our DFT code", "energy_above_hull_meV_per_atom": 89, "magnetic_order": "none"}, "run_times": {"this_property": ["Our DFT code, r²SCAN single point with Bader charges (4 atoms, 4,624 k-points): 27 s on 4 vCPUs (AMD EPYC)."]}}